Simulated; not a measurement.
{"material": "CoAl(110) on Si₂N₂O(110) (sinoite structure)", "family": "metal films on ceramics with which they would react", "design": {"metal": "CoAl(110)", "substrate": "Si2N2O(110)"}, "interface": "CoAl(110) on Si₂N₂O(110) (sinoite structure)", "metal_structure": "caesium chloride", "model": "A clean film on a clean face, at 0 K. It is strained to a common cell with at least six of its atoms to a layer, and never to a smaller one or a multiple of that, even where the two lattices match, so it usually meets the face at many different sites. The work of adhesion is the work to part them, or twice the metal's surface energy if that is less. The contact angle follows from it by the Young–Dupré equation.", "method": "r²SCAN+rVV10 with PAW at 450 eV, in the DFT code. The learned potential PET-MAD searched for the face's reconstruction and the film's placing, and DFT relaxed the lowest that it found, with the ceramic's lower half held and the film's outer layers rigid. There is no dipole correction. Each material's crystal and surface energy, and an insulator's band edges, were calculated once beforehand, and aren't among this design's timed runs.", "check_against_measurements": {"summary": "This method failed its check. On 45 pairs that would react, changes in the work of adhesion were 1.3 J/m² from those of liquid drops, mostly read at second hand, where 0.45 was allowed and predicting none gives 0.94. Under half of the large changes had the right sign. The drops' works were divided by 0.78, for temperature. A real drop lies on the products of its reaction, while this film lies on the unreacted crystal. The angle was not scored, and the height and any barrier are unchecked.", "properties": {}}, "warnings": ["The film is perfectly ordered, and none of its elements is let gather at a face. Its contact angle is only formal."], "work_of_adhesion_J_per_m2": 1.87, "work_to_part_J_per_m2": 1.87, "work_to_part_before_sides_relax_J_per_m2": 3.0, "work_to_part_by_PET_MAD_J_per_m2": 1.54, "given_back_as_sides_relax_J_per_m2": {"film": 0.24, "ceramic": 0.89}, "contact_angle_degrees": 107, "metal_surface_energy_J_per_m2": 2.67, "ceramic_surface_energy_mean_of_both_faces_J_per_m2": 2.17, "first_layer_above_highest_ceramic_atom_angstrom": 1.85, "first_layer_to_nearest_ceramic_atom": {"Al–N": {"least_angstrom": 1.92, "mean_angstrom": 2.72, "film_atoms": 7, "film_atoms_near_the_least": 2, "near_means_within_angstrom": 0.35}, "Al–Si": {"least_angstrom": 2.51, "mean_angstrom": 2.85, "film_atoms": 7, "film_atoms_near_the_least": 4, "near_means_within_angstrom": 0.35}, "Al–O": {"least_angstrom": 2.75, "mean_angstrom": 3.26, "film_atoms": 7, "film_atoms_near_the_least": 2, "near_means_within_angstrom": 0.35}, "Co–N": {"least_angstrom": 1.99, "mean_angstrom": 2.8, "film_atoms": 7, "film_atoms_near_the_least": 1, "near_means_within_angstrom": 0.35}, "Co–Si": {"least_angstrom": 2.17, "mean_angstrom": 2.79, "film_atoms": 7, "film_atoms_near_the_least": 3, "near_means_within_angstrom": 0.35}, "Co–O": {"least_angstrom": 2.53, "mean_angstrom": 3.32, "film_atoms": 7, "film_atoms_near_the_least": 1, "near_means_within_angstrom": 0.35}}, "in_the_top_angstrom_of_a_cell_of_the_bare_face": "1 N, 1 Si and 1 O", "area_angstrom2": 75.8, "film_principal_strains": [0.0344, -0.0682], "angle_as_laid_between_film_shortest_in_plane_bond_and_face_shortest_repeat_degrees": 0.0, "k_mesh": [5, 2, 1], "electron_barrier_with_HSE06_edges_eV": 4.15, "ceramic_HSE06_gap_on_its_mesh_eV": 6.68, "barrier_range_over_the_middle_atoms_eV": 0.42, "barrier_definition": "The bulk's HSE06 conduction edge, lined up on the electrostatic potential at the slab's middle atoms, less the slab's r²SCAN+rVV10 Fermi level. The range is the span of those atoms' line-ups. That span is between single sites of a thin, relaxed slab, and isn't the mean's error. In 173 test designs the innermost atoms alone moved the mean by at most about 0.25 eV.", "bulk_HSE06_and_r2SCAN_edges_seconds_on_16_CPUs": 11, "crystals": ["Si₂N₂O is indexed in Cmc21, with a = 8.867 Å, b = 5.481 Å, c = 4.845 Å, as DFT relaxed it. It started from the Crystallography Open Database's entry 2000185, which PET-MAD relaxed first.", "CoAl is indexed in Pm-3m, with a = 2.818 Å, as DFT relaxed it. It started from the Materials Project's entry mp-284, which PET-MAD relaxed first."], "structure_relaxed_by_PET_MAD": {"cell_angstrom": [[4.845, 0.0, 0.0], [0.0, 15.636, 0.0], [0.0, 0.0, 26.78]], "elements": ["N", "N", "N", "Si", "Si", "Si", "O", "O", "O", "N", "N", "N", "Si", "Si", "Si", "Si", "Si", "Si", "N", "N", "N", "O", "O", "O", "Si", "Si", "Si", "N", "N", "N", "N", "N", "N", "Si", "Si", "Si", "O", "O", "O", "N", "N", "N", "Si", "Si", "Si", "Si", "Si", "Si", "N", "N", "N", "O", "O", "O", "Si", "Si", "Si", "N", "N", "N", "Al", "Al", "Al", "Al", "Al", "Al", "Al", "Co", "Co", "Co", "Co", "Co", "Co", "Co", "Al", "Al", "Al", "Al", "Al", "Al", "Al", "Co", "Co", "Co", "Co", "Co", "Co", "Co", "Al", "Al", "Al", "Al", "Al", "Al", "Al", "Co", "Co", "Co", "Co", "Co", "Co", "Co", "Al", "Al", "Al", "Al", "Al", "Al", "Al", "Co", "Co", "Co", "Co", "Co", "Co", "Co"], "positions_angstrom": [[0.734, 3.495, 5.5], [0.734, 8.707, 5.5], [0.734, 13.919, 5.5], [2.236, 3.856, 5.913], [2.236, 9.068, 5.913], [2.236, 14.28, 5.913], [2.818, 0.126, 6.029], [2.818, 5.338, 6.029], [2.818, 10.55, 6.029], [3.185, 2.692, 6.653], [3.185, 7.904, 6.653], [3.185, 13.117, 6.653], [0.035, 2.925, 6.9], [0.035, 8.137, 6.9], [0.035, 13.349, 6.9], [2.43, 1.242, 7.186], [2.43, 6.454, 7.186], [2.43, 11.666, 7.186], [0.75, 1.427, 7.472], [0.75, 6.64, 7.472], [0.75, 11.852, 7.472], [0.222, 4.005, 8.137], [0.222, 9.217, 8.137], [0.222, 14.43, 8.137], [4.843, 0.339, 8.589], [4.843, 5.551, 8.589], [4.843, 10.763, 8.589], [3.167, 0.718, 8.65], [3.167, 5.931, 8.65], [3.167, 11.143, 8.65], [0.791, 0.515, 10.119], [0.743, 5.749, 10.126], [0.716, 10.936, 10.139], [2.46, 0.884, 10.203], [2.42, 6.1, 10.196], [2.396, 11.307, 10.224], [2.735, 2.391, 10.745], [2.605, 7.628, 10.692], [2.724, 12.781, 10.844], [3.183, 4.999, 11.306], [3.084, 10.169, 11.326], [3.256, 15.429, 11.28], [0.08, 15.656, 11.605], [0.014, 5.215, 11.572], [-0.084, 10.421, 11.59], [2.477, 3.525, 11.879], [2.297, 8.714, 11.877], [2.536, 14.006, 11.917], [0.796, 3.79, 12.082], [0.606, 8.946, 12.163], [0.868, 14.245, 12.206], [0.369, 1.224, 12.674], [0.266, 6.307, 12.776], [0.177, 11.613, 12.661], [4.924, 2.74, 13.216], [4.614, 7.815, 13.203], [4.985, 13.131, 13.35], [3.218, 3.022, 13.371], [2.941, 8.029, 13.29], [3.344, 13.705, 13.425], [5.005, 1.515, 15.372], [6.46, 15.017, 15.201], [3.609, 3.91, 15.1], [5.936, 8.441, 15.316], [7.254, 6.189, 15.153], [4.49, 10.671, 15.191], [7.762, 12.76, 15.039], [5.959, 3.748, 15.224], [7.429, 1.651, 15.181], [4.869, 6.162, 15.189], [6.906, 10.604, 15.41], [3.54, 8.471, 15.155], [5.456, 12.831, 15.45], [4.027, 14.952, 15.234], [6.791, 2.744, 17.236], [3.311, 0.504, 17.228], [5.421, 4.982, 17.232], [7.539, 9.444, 17.292], [4.062, 7.215, 17.211], [6.134, 11.663, 17.336], [4.695, 13.922, 17.308], [4.356, 2.761, 17.283], [5.75, 0.488, 17.289], [7.844, 4.973, 17.239], [5.081, 9.44, 17.29], [6.486, 7.201, 17.274], [3.714, 11.703, 17.296], [7.14, 13.899, 17.282], [5.071, 1.622, 19.287], [6.455, 15.025, 19.287], [3.686, 3.856, 19.287], [5.763, 8.324, 19.287], [7.147, 6.09, 19.287], [4.379, 10.558, 19.287], [7.839, 12.791, 19.287], [6.109, 3.856, 19.287], [7.493, 1.622, 19.287], [4.725, 6.09, 19.287], [6.801, 10.558, 19.287], [3.34, 8.324, 19.287], [5.417, 12.791, 19.287], [4.033, 15.025, 19.287], [6.801, 2.739, 21.28], [3.34, 0.506, 21.28], [5.417, 4.973, 21.28], [7.493, 9.441, 21.28], [4.033, 7.207, 21.28], [6.109, 11.674, 21.28], [4.725, 13.908, 21.28], [4.379, 2.739, 21.28], [5.763, 0.506, 21.28], [7.839, 4.973, 21.28], [5.071, 9.441, 21.28], [6.455, 7.207, 21.28], [3.686, 11.674, 21.28], [7.147, 13.908, 21.28]]}, "structure_relaxed_by_DFT": {"cell_angstrom": [[4.845, 0.0, 0.0], [0.0, 15.636, 0.0], [0.0, 0.0, 26.78]], "elements": ["N", "N", "N", "Si", "Si", "Si", "O", "O", "O", "N", "N", "N", "Si", "Si", "Si", "Si", "Si", "Si", "N", "N", "N", "O", "O", "O", "Si", "Si", "Si", "N", "N", "N", "N", "N", "N", "Si", "Si", "Si", "O", "O", "O", "N", "N", "N", "Si", "Si", "Si", "Si", "Si", "Si", "N", "N", "N", "O", "O", "O", "Si", "Si", "Si", "N", "N", "N", "Al", "Al", "Al", "Al", "Al", "Al", "Al", "Co", "Co", "Co", "Co", "Co", "Co", "Co", "Al", "Al", "Al", "Al", "Al", "Al", "Al", "Co", "Co", "Co", "Co", "Co", "Co", "Co", "Al", "Al", "Al", "Al", "Al", "Al", "Al", "Co", "Co", "Co", "Co", "Co", "Co", "Co", "Al", "Al", "Al", "Al", "Al", "Al", "Al", "Co", "Co", "Co", "Co", "Co", "Co", "Co"], "positions_angstrom": [[0.734, 3.495, 5.5], [0.734, 8.707, 5.5], [0.734, 13.919, 5.5], [2.236, 3.856, 5.913], [2.236, 9.068, 5.913], [2.236, 14.28, 5.913], [2.818, 0.126, 6.029], [2.818, 5.338, 6.029], [2.818, 10.55, 6.029], [3.185, 2.692, 6.653], [3.185, 7.904, 6.653], [3.185, 13.117, 6.653], [0.035, 2.925, 6.9], [0.035, 8.137, 6.9], [0.035, 13.349, 6.9], [2.43, 1.242, 7.186], [2.43, 6.454, 7.186], [2.43, 11.666, 7.186], [0.75, 1.427, 7.472], [0.75, 6.64, 7.472], [0.75, 11.852, 7.472], [0.222, 4.005, 8.137], [0.222, 9.217, 8.137], [0.222, 14.43, 8.137], [4.843, 0.339, 8.589], [4.843, 5.551, 8.589], [4.843, 10.763, 8.589], [3.167, 0.718, 8.65], [3.167, 5.931, 8.65], [3.167, 11.143, 8.65], [0.79, 0.519, 10.121], [0.753, 5.757, 10.115], [0.722, 10.938, 10.126], [2.462, 0.898, 10.208], [2.426, 6.122, 10.192], [2.396, 11.328, 10.217], [2.751, 2.41, 10.733], [2.622, 7.653, 10.674], [2.711, 12.816, 10.806], [3.197, 5.021, 11.293], [3.09, 10.2, 11.323], [3.253, 15.449, 11.296], [0.081, 15.672, 11.616], [0.027, 5.233, 11.565], [-0.073, 10.439, 11.578], [2.494, 3.548, 11.866], [2.307, 8.739, 11.86], [2.528, 14.016, 11.911], [0.815, 3.811, 12.079], [0.618, 8.964, 12.149], [0.864, 14.261, 12.224], [0.395, 1.253, 12.668], [0.283, 6.343, 12.737], [0.227, 11.63, 12.625], [4.948, 2.769, 13.223], [4.636, 7.835, 13.196], [4.982, 13.122, 13.355], [3.245, 3.063, 13.355], [2.969, 8.076, 13.269], [3.331, 13.661, 13.4], [4.978, 1.515, 15.393], [6.455, 15.014, 15.226], [3.586, 3.886, 15.103], [5.897, 8.419, 15.347], [7.204, 6.148, 15.196], [4.475, 10.682, 15.226], [7.764, 12.767, 15.045], [5.94, 3.757, 15.262], [7.402, 1.644, 15.227], [4.814, 6.122, 15.239], [6.885, 10.595, 15.413], [3.508, 8.471, 15.145], [5.457, 12.832, 15.455], [4.028, 14.957, 15.265], [6.769, 2.731, 17.265], [3.303, 0.495, 17.25], [5.4, 4.975, 17.26], [7.52, 9.441, 17.303], [4.043, 7.214, 17.231], [6.118, 11.661, 17.347], [4.695, 13.918, 17.322], [4.33, 2.754, 17.297], [5.743, 0.487, 17.318], [7.825, 4.962, 17.251], [5.064, 9.439, 17.307], [6.469, 7.191, 17.291], [3.688, 11.692, 17.314], [7.141, 13.897, 17.3], [5.062, 1.62, 19.314], [6.447, 15.023, 19.314], [3.678, 3.854, 19.314], [5.754, 8.322, 19.314], [7.139, 6.088, 19.314], [4.37, 10.556, 19.314], [7.831, 12.789, 19.314], [6.1, 3.854, 19.314], [7.485, 1.62, 19.314], [4.716, 6.088, 19.314], [6.793, 10.556, 19.314], [3.332, 8.322, 19.314], [5.408, 12.789, 19.314], [4.024, 15.023, 19.314], [6.793, 2.737, 21.306], [3.332, 0.504, 21.306], [5.408, 4.971, 21.306], [7.485, 9.439, 21.306], [4.024, 7.205, 21.306], [6.1, 11.672, 21.306], [4.716, 13.906, 21.306], [4.37, 2.737, 21.306], [5.754, 0.504, 21.306], [7.831, 4.971, 21.306], [5.062, 9.439, 21.306], [6.447, 7.205, 21.306], [3.678, 11.672, 21.306], [7.139, 13.906, 21.306]]}, "notes_on_the_results": {"warnings": ["By PET-MAD's energies of known phases, these two would react, by 0.19 eV an atom. This is their contact before any new phase has grown."]}, "run_times": ["search of a film's placings with PET-MAD (116 atoms): 97 s on 16 vCPUs (AMD EPYC).", "r²SCAN+rVV10 relaxation of a slab, 5 runs (56 to 116 atoms): 32 to 1,119 s each on 16 vCPUs (AMD EPYC, Intel Xeon).", "r²SCAN+rVV10 levels of a slab (116 atoms): 91 s on 16 vCPUs (Intel Xeon)."]}